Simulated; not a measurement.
{"formula": "PbCrF5", "space_group": "C2/c", "property": "magnetic ground state among collinear orders", "method": {"name": "r²SCAN+U (U = 1 eV on Cr)", "program": "dft", "known_error": "On oxides and halides with a U in our tests, it told rightly whether a magnet has a net moment or is an antiferromagnet in 158 of 184, missed measured ordered moments by 0.3 μB on average, and gave an order to 10 of 11 that really have none. Its competing phases and elements may have used any of our builds. Put on one zero, their energies agreed within 0.13 meV per atom in nine of ten, but about one magnetic run in fifty ended in another state."}, "notes": ["The moments are spins alone, and a site's is that within a sphere whose radius is about 0.4 of its atom's shortest bond.", "The values with spin–orbit coupling rest on a further run, with no atom moved and the spins started along c. All the others leave it out.", "In our tests on five chlorides and bromides, the gap in r²SCAN with a U was up to 1.5 eV too narrow. We have tested no fluoride, whose gap may be several eV too narrow."], "caution": "Some of these results are doubtful; see the notes after them.", "values": {"magnetic_order": "antiferromagnetic", "kind_of_order_is_decided_in_this_method": true, "net_moment_μB_per_formula_unit": 0.0, "site_moments_μB": {"Cr": [2.38, -2.38]}, "with_spin_orbit": {"sizes_of_spin_moments_μB": {"Cr": 2.38}}, "without_it_on_the_same_k_points": {"sizes_of_spin_moments_μB": {"Cr": 2.38}}, "list_of_orders": [{"order": "the ground state's order (spins opposed in all of the Cr–Cr pairs at 3.84 Å and half at 5.50 Å)", "energy_meV_per_magnetic_atom": -5.3}, {"order": "spins opposed in all of the Cr–Cr pairs at 3.84 Å and all at 5.50 Å", "energy_meV_per_magnetic_atom": -5.2}, {"order": "spins opposed in all of the Cr–Cr pairs at 3.84 Å and none at 5.50 Å", "energy_meV_per_magnetic_atom": -5.1}, {"order": "spins opposed in half of the Cr–Cr pairs at 3.84 Å and none at 5.50 Å", "energy_meV_per_magnetic_atom": -2.4}, {"order": "parallel spins", "energy_meV_per_magnetic_atom": 0}]}, "structure": {"cell": {"a": 8.626, "b": 6.837, "c": 7.674, "beta": 108.59}, "sites": [["Pb", "4e", 0, 0.4674, 0.25], ["Cr", "4a", 0, 0, 0], ["F", "4e", 0, 0.0589, 0.25], ["F", "8f", -0.0415, 0.2732, 0.9446], ["F", "8f", 0.2259, -0.0503, 0.5756]], "relaxed_in": "r²SCAN+U (U = 1 eV on Cr)", "starting_structure": "a calculated one from the Alexandria database"}, "ground_state": {"method": "r²SCAN+U", "program": "dft", "energy_above_hull_meV_per_atom": 40}, "notes_on_the_results": {"notes": ["By their coarse meshes of k-points, the list's energies can be several meV off.", "The crystal's relaxation moved far from the starting structure.", "Spins are opposed in all of the Cr–Cr pairs at 3.84 Å and in half at 5.50 Å. The spins form alternating (1 1 −2) layers, 3.3 Å apart. The pairs that F bridges at over 140° are Cr–F–Cr at 3.84 Å (156°), all opposed.", "This is the lowest state found from 14 collinear starts. The list's distances and energies, per Cr, are from rougher runs with fewer k-points, on the structure relaxed from parallel spins. With the full k-points, and relaxed only where that promised a gain, this state lies 5.3 meV per Cr below parallel spins. Relaxing this order promised next to no gain, so its structure is the one to which the parallel start relaxed. The list leaves out further states, from −2.3 up."]}}